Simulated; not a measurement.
{"formula": "BaMn2Sb2", "space_group": "I4/mmm", "property": "the elastic constants, and the bulk, shear and Young's moduli, in a hybrid", "method": {"name": "small strains in a hybrid, starting from the crystal as relaxed in HSEsol", "program": "dft", "run_in": "HSEsol", "as_run": ["The DFT code strained the relaxed crystal in HSEsol. Its stresses aren't corrected for its coarse k-mesh, since we make no such correction for a magnetic insulator."], "in_general": "The crystal is strained slightly along each independent direction, in the hybrid that relaxed it and its own magnetic order. Each cell's atoms are relaxed on a coarse k-mesh, and r²SCAN's change of stress on a fine one corrects for that, except in a magnetic or correlated insulator, or where a strain nearly closes r²SCAN's gap. The moduli are Hill's means at 0 K. The DFT code relaxes the crystal and each strained cell's atoms, and gives the stresses. Our own scripts combine them and fit the constants."}, "notes": ["The DFT code strained the relaxed crystal in HSEsol. Its stresses aren't corrected for its coarse k-mesh, since we make no such correction for a magnetic insulator."], "values": {"bulk_modulus_in_GPa": 42, "shear_modulus_in_GPa": 22, "Young's_modulus_in_GPa": 57}, "structure": {"cell": {"a": 4.411, "c": 14.285}, "sites": [["Ba", "2a", 0, 0, 0], ["Mn", "4d", 0, 0.5, 0.25], ["Sb", "4e", 0, 0, 0.3664]], "relaxed_in": "HSEsol", "starting_structure": "a calculated one from the Materials Project"}, "notes_on_the_results": {"notes": ["Elastic constants in GPa (atoms relaxed under strains of about 1%, x along a and y in the plane of a and b): C₁₁ = 88.3, C₁₂ = 14.8, C₁₃ = 27.7, C₃₃ = 61.2, C₄₄ = 18.0, C₆₆ = 23.4.", "A polycrystal, by Hill's mean: bulk modulus 41.8 GPa, shear modulus 22.2 GPa, Young's modulus 56.6 GPa, Poisson's ratio 0.27."]}, "run_times": {"this_calculation": ["HSEsol relaxation in a fixed cell for the elastic constants, 5 runs (5 atoms, 75 k-points, spin-polarised): from 2.1 min (3 steps) to 6.2 min (5 steps) on 16 vCPUs, summing to 19 min."]}}